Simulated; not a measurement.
{"formula": "Y2InSi2", "space_group": "P4/mbm", "property": "optical response and colour of a metal", "method": {"name": "r²SCAN", "program": "dft", "known_error": "In our tests on 21 metals, its reflectance near 633 nm missed the measured one by 4 percentage points in the median, but by 19 to 28 in copper, TiN and AuAl₂, and in an earlier test by 38 in VN."}, "notes": ["The spectrum is that of independent particles, without local fields or spin–orbit coupling. The free electrons' damping isn't calculated, but taken as 0.1 eV. The transitions between bands are smeared by 0.1 eV, and their lifetimes, which would smooth peaks and dips, are left out.", "A reflectance is a flat surface's at normal incidence, and the colour is that of its mirror reflection in daylight. They and ε are means over polarisations. The film is free-standing and has that mean ε, and the sunlight is AM1.5G. The sphere is far smaller than the wavelength, and a value for a range is a mean over photon energy. The dip is the lowest clear local minimum from 390 to 750 nm, and its place is only rough.", "The lowest plasmon is taken as the first energy at which ε₁ rises through zero with an ε₂ under 2, or under 5 if that zero is sharp. The strongest peak of energy loss can lie far higher. Over 8 eV ε₁ often grazes zero, so the plasmon can be many eV wide, and another zero could have counted. Its energy hasn't been tested against measurement."], "values": {"unscreened_plasma_energy_of_free_electrons_eV": 3.65, "least_unscreened_plasma_energy_over_polarisations_eV": 3.53, "polarisation_of_plasmon_and_onset": "none, as they are those of the mean ε", "lowest_plasmon_eV": 14.53, "interband_onset_eV": null, "reflectance_percent": {"450 nm": 54, "550 nm": 51, "633 nm": 54, "650 nm": 54}, "permittivity_at_633_nm": {"ε1": 5.0, "ε2": 25}, "dip_in_reflectance": {"wavelength_nm": 520, "reflectance_percent": 50}, "interband_ε2": {"0.5 eV": 37, "0.75 eV": 31, "1 eV": 25, "1.25 eV": 21, "1.5 eV": 23, "2 eV": 24, "3 eV": 20, "5 eV": 9.2}, "colour_CIELAB": {"L*": 77, "a*": 3, "b*": -2, "C*": 4}, "sunlight_absorbed_by_an_opaque_piece_percent": 46, "daylight_through_a_10_nm_film_percent": 21, "width_of_hyperbolic_range_eV": 0.0, "absorption_of_a_small_sphere_in_water_um2_per_um3": {"400 to 700 nm": 12, "700 to 1350 nm": 5.0}, "mean_interband_ε2_from_800_to_2500_nm": 27}, "structure": {"cell": {"a": 7.194, "c": 4.206}, "sites": [["Y", "4g", 0.1798, 0.6798, 0], ["In", "2b", 0, 0, 0.5], ["Si", "4h", 0.3844, 0.8844, 0.5]], "relaxed_in": "r²SCAN", "starting_structure": "a calculated one from the Alexandria database"}, "ground_state": {"method": "r²SCAN", "program": "dft", "energy_above_hull_meV_per_atom": 8, "magnetic_order": "none"}, "notes_on_the_results": {"notes": ["The free electrons' plasma energy is 3.65 eV (3.7 across c and 3.5 along c). The mean ε₁ first rises through zero at 0.83 eV, but with an ε₂ of 31 that is too damped to count as a plasmon. The lowest zero that is sharp, or has little loss, is the plasmon at 14.53 eV.", "The mean ε₂ of the transitions between bands is already over 1 at 0.3 eV, the lowest energy that is looked at, so no onset is given. A clear window, in which it stays under 1 just above the plasmon, is looked for only where the plasmon lies under 5 eV.", "The absorption of a small sphere of it in water has no strong, clear peak between 0.5 and 5 eV, but rises to 59 μm² per μm³ by 5 eV. The sphere's plasmon needs ε₁ near −3.5 and a small ε₂.", "From 3.05 eV to 4.79 eV, ε₁ is negative for one polarisation and positive for another, and that is the widest of several such stretches. But to count as hyperbolic it has to be larger in size than ε₂ in both, and no such range is 0.05 eV wide. Within that stretch it comes nearest at 4.56 eV, where ε is −5.5 + 7.5i across c and 3.1 + 11i along c."]}, "run_times": {"this_property": ["r²SCAN single point with independent-particle optics (10 atoms, 252 k-points, 82 empty bands, k·p interpolation between the k-points): 23 min on 4 vCPUs (AMD EPYC)."]}}